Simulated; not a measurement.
{"formula": "Ag2GeS3", "space_group": "Cmc2_1", "property": "an insulator's gap by self-consistent GW, with excitons in the screening", "method": {"name": "QSGW with the vertex, starting from the crystal as relaxed in r²SCAN", "program": "VASP 6.6.1; our DFT code", "as_run": ["QSGW with the vertex, by VASP on top of our DFT code's G₀W₀, on the structure that r²SCAN relaxed in our DFT code, without spin–orbit coupling or phonons. Starting from HSE06, the levels and orbitals are iterated in both G and the screening, first plainly and then with the attraction between electrons and holes in the screening."], "by_quantity": ["band gap, least direct gap: QSGW with the vertex"], "in_general": "Quasiparticle self-consistent GW, with a vertex that adds the attraction between electrons and holes to its screening, and so removes most of plain QSGW's excess. A like method missed measured gaps by 0.3 eV on average over 101 crystals (Großmann and colleagues, 2025). Spin–orbit coupling and phonons, which both narrow gaps, are left out. Our DFT code calculates the first step and VASP the further cycles. Our own scripts extrapolate the first step in plane waves and k-points, add the cycles' change, corrected for their coarse mesh, and interpolate onto denser bands.", "caveats": ["The vertex's step is from 8 k-points, with 44 filled bands and 28 empty ones. The numerical error is about ±0.21 eV, its largest part from the vertex's bands and cycles."]}, "notes": ["QSGW with the vertex, by VASP on top of our DFT code's G₀W₀, on the structure that r²SCAN relaxed in our DFT code, without spin–orbit coupling or phonons. Starting from HSE06, the levels and orbitals are iterated in both G and the screening, first plainly and then with the attraction between electrons and holes in the screening.", "The attraction between electrons and holes makes the electrons screen more strongly, and that is what narrows the gap."], "values": {"band_gap_by_QSGW_with_the_vertex_in_eV": 1.99, "least_direct_gap_by_QSGW_with_the_vertex_in_eV": 2.11}, "structure": {"cell": {"a": 11.814, "b": 7.04, "c": 6.451}, "sites": [["Ag", "8b", 0.1549, 0.1475, 0], ["Ge", "4a", 0, 0.3407, 0.4713], ["S", "4a", 0, 0.3592, 0.8348], ["S", "8b", 0.1565, 0.1956, 0.3889]], "relaxed_in": "r²SCAN", "starting_structure": "a calculated one from the Materials Project"}, "notes_on_the_results": {"notes": ["Band gap by QSGW with the vertex: 1.99 eV, indirect, from the zone-boundary point k = (1, 0, 0) to Γ. The least direct gap is 2.11 eV, at Γ. Here k is in the reciprocal axes of the conventional cell.", "Between the two edge states HSE06 gives a gap of 1.65 eV, one step of GW from it gives 1.96, QSGW gives 2.24 and QSGW with the vertex gives 1.99."], "on_the_method": {"uncertainty_of_the_calculation": {"band gap": "0.21 eV"}}}, "run_times": {"this_calculation": ["Our DFT code, G₀W₀@HSE06 quasiparticle energies with their ground state (12 atoms, 3×3×3 k-mesh, 679 bands, 100 eV screening cutoff): 51 s on 16 vCPUs (Intel Xeon).", "Our DFT code, G₀W₀@HSE06 quasiparticle energies with their ground state (12 atoms, 64 k-points, 679 bands, 100 eV screening cutoff): 2.1 min on 60 vCPUs (AMD EPYC).", "Our DFT code, G₀W₀@r²SCAN quasiparticle energies with their ground state, 3 runs (12 atoms, 4 k-points): from 18 s (679 bands, 100 eV screening cutoff) to 61 s (1,361 bands, 165 eV screening cutoff) on 4 vCPUs (AMD EPYC), summing to 2.0 min.", "Our DFT code, G₀W₀@r²SCAN quasiparticle energies with their ground state (12 atoms, 4 k-points, 2,624 bands, 260 eV screening cutoff): 65 s on 16 vCPUs (AMD EPYC).", "Our DFT code, r²SCAN single point with band energies (12 atoms, 96 k-points, bands at 18 k-points): 20 s on 4 vCPUs (AMD EPYC)."]}}